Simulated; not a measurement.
{"formula": "Zr4BN", "space_group": "Imma", "property": "optical response and colour of a metal", "method": {"name": "r²SCAN", "program": "dft", "known_error": "In our tests on 21 metals, its reflectance near 633 nm missed the measured one by 4 percentage points in the median, but by 19 to 28 in copper, TiN and AuAl₂, and in an earlier test by 38 in VN."}, "notes": ["The spectrum is that of independent particles, without local fields or spin–orbit coupling. The free electrons' damping isn't calculated, but taken as 0.1 eV. The transitions between bands are smeared by 0.1 eV, and their lifetimes, which would smooth peaks and dips, are left out.", "A reflectance is a flat surface's at normal incidence, and the colour is that of its mirror reflection in daylight. They and ε are means over polarisations. The film is free-standing and has that mean ε, and the sunlight is AM1.5G. The sphere is far smaller than the wavelength, and a value for a range is a mean over photon energy.", "The lowest plasmon is taken as the first energy at which ε₁ rises through zero with an ε₂ under 2, or under 5 if that zero is sharp. The strongest peak of energy loss can lie far higher. Over 8 eV ε₁ often grazes zero, so the plasmon can be many eV wide, and another zero could have counted. Its energy hasn't been tested against measurement."], "structure": {"cell": {"a": 6.631, "b": 6.743, "c": 9.462}, "sites": [["Zr", "8h", 0, 0.0185, 0.2461], ["Zr", "8i", 0.2456, 0.25, 0.0088], ["B", "4a", 0, 0, 0], ["N", "4c", 0.25, 0.25, 0.25]], "relaxed_in": "r²SCAN", "starting_structure": "a calculated one from the Alexandria database"}, "values": {"unscreened_plasma_energy_of_free_electrons_eV": 2.61, "least_unscreened_plasma_energy_over_polarisations_eV": 2.42, "polarisation_of_plasmon_and_onset": "along a", "lowest_plasmon_eV": 16.08, "interband_onset_eV": null, "reflectance_percent": {"450 nm": 39, "550 nm": 47, "633 nm": 56, "650 nm": 56}, "permittivity_at_633_nm": {"ε1": -4.0, "ε2": 16}, "interband_ε2": {"0.5 eV": 47, "0.75 eV": 44, "1 eV": 44, "1.25 eV": 34, "1.5 eV": 24, "2 eV": 15, "3 eV": 9.6, "5 eV": 7.9}, "plasmonic_quality_−ε1/ε2_at_633_nm": 0.24, "colour_CIELAB": {"L*": 75, "a*": 4, "b*": 10, "C*": 11}, "sunlight_absorbed_by_an_opaque_piece_percent": 45, "daylight_through_a_10_nm_film_percent": 35, "width_of_hyperbolic_range_eV": 0.0, "absorption_of_a_small_sphere_in_water_um2_per_um3": {"400 to 700 nm": 20, "700 to 1350 nm": 5.2}, "mean_interband_ε2_from_800_to_2500_nm": 39}, "ground_state": {"method": "r²SCAN", "program": "dft", "energy_above_hull_meV_per_atom": 51, "magnetic_order": "none"}, "notes_on_the_results": {"notes": ["The free electrons' plasma energy is 2.61 eV (2.9 along a, 2.5 along b and 2.4 along c). The plasmon is given for light polarised along a, where the crystal conducts best. That polarisation's ε₁ first rises through zero at 0.34 eV, but with an ε₂ of 61 that is too damped to count as a plasmon. The lowest zero that is sharp, or has little loss, is the plasmon at 16.08 eV.", "Up to 8 eV, the mean ε₂ of the transitions between bands has a local peak of 48 at 0.6 eV. For light polarised along a, the ε₂ of the transitions between bands is already over 1 at 0.3 eV, the lowest energy that is looked at, so no onset is given. A clear window, in which it stays under 1 just above the plasmon, is looked for only where the plasmon lies under 5 eV.", "The absorption of a small sphere of it in water has no strong, clear peak between 0.5 and 5 eV, but rises to 45 μm² per μm³ by 5 eV. The sphere's plasmon needs ε₁ near −3.5 and a small ε₂.", "From 5.56 eV to 6.10 eV, ε₁ is negative for one polarisation and positive for another, and that is the widest of several such stretches. But to count as hyperbolic it has to be larger in size than ε₂ in both, and no such range is 0.05 eV wide. Within that stretch it comes nearest at 5.77 eV, where ε is −0.69 + 8.4i along a, 0.60 + 7.7i along b and −0.17 + 9.8i along c."]}, "run_times": {"this_property": ["r²SCAN single point with independent-particle optics (12 atoms, 300 k-points, 103 empty bands): 65 min on 4 vCPUs (AMD EPYC)."]}}